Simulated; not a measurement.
{"formula": "V2WBr12", "space_group": "C2/m", "property": "electric field gradients and quadrupole couplings", "method": {"name": "r²SCAN+U+rVV10 (U = 1 eV on V and 3 eV on W)", "program": "dft", "known_error": "In our tests on 74 crystals, none a known magnet or with a U, 83 quadrupole couplings lay typically 10% from the measured ones, but small ones can be far off, and in four salts with nearly degenerate d orbitals Fe's Mössbauer splittings were mostly 1.6 to 3 times too large."}, "notes": ["The gradients are for atoms at rest. Vzz is the tensor's principal value of largest size. A coupling is the size of eQVzz/h, for the isotope's tabulated quadrupole moment Q (Stone, IAEA, INDC(NDS)-0833, 2021). A site's number counts its element's sites in the structure's order.", "Spin–orbit coupling is left out, which can move the gradients at and beside W. In our tests it moved some heavy elements' by next to nothing, and Bi's in Bi₂Se₃ by over half.", "We haven't compared a gradient at W with measurement, so the known error doesn't cover it.", "The gradients are those of the magnetic state, whose order, uneven filling of the orbitals or slight distortion can give a site a gradient or an asymmetry that the structure's symmetry forbids. Where it makes a site's atoms differ, the largest is given. An NQR line leaves out the hyperfine field of that order, which would split it.", "The remaining notes are on the crystal's structure and ground state.", "In our tests on five chlorides and bromides, the gap in r²SCAN with a U was up to 1.5 eV too narrow.", "r²SCAN+U+rVV10 can choose the wrong magnetic order, or give one to a crystal that really has none.", "With a U, an order of the d orbitals can distort a crystal far more than it really does."], "caution": "The crystal's structure or ground state is in some doubt; see the notes after the results.", "values": {"sites": {"V": {"Vzz_1e21_V_per_m2": -8.25, "asymmetry": 0.02, "isotope": "51V", "quadrupole_coupling_size_MHz": 10.4, "highest_NQR_line_MHz": 2.22}, "W": {"Vzz_1e21_V_per_m2": 0.52, "asymmetry": 0.11}, "Br1": {"Vzz_1e21_V_per_m2": 25.5, "asymmetry": 0.03, "Vzz_axis": "towards a neighbouring W", "isotope": "79Br", "quadrupole_coupling_size_MHz": 190, "highest_NQR_line_MHz": 95.2}, "Br2": {"Vzz_1e21_V_per_m2": -25.7, "asymmetry": 0.12, "Vzz_axis": "at 89° to its shortest bond (to V)", "isotope": "79Br", "quadrupole_coupling_size_MHz": 192, "highest_NQR_line_MHz": 96.3}, "Br3": {"Vzz_1e21_V_per_m2": 25.4, "asymmetry": 0.04, "Vzz_axis": "towards a neighbouring W", "isotope": "79Br", "quadrupole_coupling_size_MHz": 190, "highest_NQR_line_MHz": 94.9}, "Br4": {"Vzz_1e21_V_per_m2": -16.6, "asymmetry": 0.5, "Vzz_axis": "at 88° to its shortest bond (to V)", "isotope": "79Br", "quadrupole_coupling_size_MHz": 124, "highest_NQR_line_MHz": 64.6}}}, "structure": {"cell": {"a": 6.467, "b": 11.039, "c": 11.973, "beta": 90.52}, "sites": [["V", "4g", 0, 0.3295, 0], ["W", "2c", 0, 0, 0.5], ["Br", "4i", 0.3099, 0, 0.3822], ["Br", "4i", 0.354, 0, 0.878], ["Br", "8j", 0.1567, 0.1575, 0.6188], ["Br", "8j", 0.1736, 0.1774, 0.1225]], "relaxed_in": "r²SCAN+U+rVV10 (U = 1 eV on V and 3 eV on W)", "starting_structure": "a calculated one, made by putting other elements into a structure from the Materials Project or the Crystallography Open Database and relaxing it with the learned potential PET-OMat"}, "ground_state": {"method": "r²SCAN+U+rVV10", "program": "dft", "energy_above_hull_meV_per_atom": 1, "magnetic_order": "ferromagnetic", "kind_of_order_is_decided_in_this_method": false}, "notes_on_the_results": {"notes": ["By Löwdin's projections, Br1's p orbital along the axis of Vzz holds 1.60 electrons, and the two across it 1.80 each on average; Br2's p orbital along the axis of Vzz holds 1.94 electrons, and the two across it 1.72 each on average; Br3's p orbital along the axis of Vzz holds 1.60 electrons, and the two across it 1.80 each on average. These counts move charge from anions to cations, so they compare only between sites with like neighbours, and to about 0.03 electron. In our tests such counts followed large changes of a gradient, but not always those of about 10%.", "The remaining notes are on the crystal's structure and ground state.", "The crystal's relaxation began in space group P-31m with 15 atoms in the primitive cell, and didn't keep that symmetry.", "The magnetic order is undecided, since the lowest states are too close to rank with confidence.", "The gap depends on the order: in r²SCAN+U+rVV10 and on the same k-points, another state, with opposed spins and no net moment, has a gap that is 0.23 eV wider.", "The electrons with a U may settle in several states, and this is the lowest that a search found in this cell."]}, "run_times": {"this_property": ["r²SCAN+U+rVV10 single point with electric field gradients (15 atoms, 96 k-points, spin-polarised): 75 s on 16 vCPUs (Intel Xeon).", "r²SCAN+U+rVV10 single point (15 atoms, 96 k-points, spin-polarised): 50 s on 16 vCPUs (AMD EPYC).", "Together these used 33 vCPU-minutes."]}}